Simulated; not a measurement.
{"material": "Bi(0001) on PtSi(111) (MnP structure)", "family": "metal films on silicides and a germanide", "design": {"metal": "Bi(0001)", "substrate": "PtSi(111)"}, "interface": "Bi(0001) on PtSi(111) (MnP structure)", "metal_structure": "α-arsenic", "model": "A clean film on a clean face, at 0 K. It is strained to a common cell with at least six of its atoms to a layer, and never to a smaller one or a multiple of that, even where the two lattices match, so it usually meets the face at many different sites. The work of adhesion is the work to part them, or twice the metal's surface energy if that is less. The contact angle follows from it by the Young–Dupré equation.", "method": "r²SCAN+rVV10 with PAW at 450 eV, in the DFT code. The learned potential PET-MAD searched for the face's reconstruction and the film's placing, and DFT relaxed the lowest that it found, with the ceramic's lower half held and the film's outer layers rigid. There is no dipole correction. The metal's surface energy is for the film's own strain, by r²SCAN+rVV10, with its own PAW datasets and a smooth cutoff centred on 330 eV. The crystal was strained in the plane as the film is, and its planes' spacing was relaxed. A slab of eight such planes, with one cell in the plane and so no room to reconstruct, was relaxed along its normal, and counted from that crystal. Left free, its planes had moved sideways by under 0.5 Å. With no strain that method gives 0.31 J/m², against 0.31 at 450 eV in the DFT code. Each material's crystal, the ceramic's surface energy and an insulator's band edges were calculated once beforehand, and aren't among this design's timed runs. The crystals and edges are from the DFT code, and a surface energy whose method isn't given above is from the DFT code.", "check_against_measurements": {"summary": "No measurement of wetting was found for these crystals, so the values are unchecked. On insulating oxides and halides, the same method's changes were 0.73 J/m² off, against 0.84 for predicting none.", "properties": {}}, "warnings": ["There is no spin–orbit coupling, which weakens the bonds of metallic bismuth, and lowers the conduction edge of a compound of lead or bismuth."], "caution": "Some of these results are doubtful; see the notes after them.", "work_of_adhesion_J_per_m2": 0.71, "work_to_part_J_per_m2": 1.01, "work_to_part_before_sides_relax_J_per_m2": 1.27, "work_to_part_by_PET_MAD_J_per_m2": 0.62, "given_back_as_sides_relax_J_per_m2": {"film": 0.17, "ceramic": 0.09}, "contact_angle_degrees": 0, "metal_surface_energy_J_per_m2": 0.36, "ceramic_surface_energy_mean_of_both_faces_J_per_m2": 1.62, "first_layer_above_highest_ceramic_atom_angstrom": 1.92, "first_layer_to_nearest_ceramic_atom": {"Bi–Pt": {"least_angstrom": 2.9, "mean_angstrom": 3.05, "film_atoms": 7, "film_atoms_near_the_least": 6, "near_means_within_angstrom": 0.35}, "Bi–Si": {"least_angstrom": 2.74, "mean_angstrom": 3.0, "film_atoms": 7, "film_atoms_near_the_least": 5, "near_means_within_angstrom": 0.35}}, "in_the_top_angstrom_of_a_cell_of_the_bare_face": "3 Pt and 3 Si", "area_angstrom2": 133.1, "film_principal_strains": [0.0597, 0.0137], "angle_as_laid_between_film_shortest_in_plane_bond_and_face_shortest_repeat_degrees": 24.4, "k_mesh": [3, 2, 1], "crystals": ["PtSi is indexed in Pnma, with a = 5.602 Å, b = 3.598 Å, c = 5.934 Å, as DFT relaxed it. It started from the Crystallography Open Database's entry 2106969, which PET-MAD relaxed first.", "Bi is indexed in R-3m, with a = 4.521 Å, c = 12.034 Å, as DFT relaxed it. It started from the Crystallography Open Database's entry 9009658, which PET-MAD relaxed first."], "structure_relaxed_by_PET_MAD": {"cell_angstrom": [[4.714, 6.662, 0.0], [-15.261, 6.662, 0.0], [0.0, 0.0, 32.245]], "elements": ["Pt", "Pt", "Pt", "Si", "Si", "Si", "Pt", "Pt", "Pt", "Si", "Si", "Si", "Si", "Si", "Si", "Pt", "Pt", "Pt", "Si", "Si", "Si", "Pt", "Pt", "Pt", "Pt", "Pt", "Pt", "Si", "Si", "Si", "Pt", "Pt", "Pt", "Si", "Si", "Si", "Si", "Si", "Si", "Pt", "Pt", "Pt", "Si", "Si", "Si", "Pt", "Pt", "Pt", "Pt", "Pt", "Pt", "Si", "Si", "Si", "Pt", "Pt", "Pt", "Si", "Si", "Si", "Si", "Si", "Si", "Pt", "Pt", "Pt", "Si", "Si", "Si", "Pt", "Pt", "Pt", "Pt", "Pt", "Pt", "Si", "Si", "Si", "Pt", "Pt", "Pt", "Si", "Si", "Si", "Si", "Si", "Si", "Pt", "Pt", "Pt", "Si", "Si", "Si", "Pt", "Pt", "Pt", "Bi", "Bi", "Bi", "Bi", "Bi", "Bi", "Bi", "Bi", "Bi", "Bi", "Bi", "Bi", "Bi", "Bi", "Bi", "Bi", "Bi", "Bi", "Bi", "Bi", "Bi", "Bi", "Bi", "Bi", "Bi", "Bi", "Bi", "Bi", "Bi", "Bi", "Bi", "Bi", "Bi", "Bi", "Bi", "Bi", "Bi", "Bi", "Bi", "Bi", "Bi", "Bi"], "positions_angstrom": [[-13.608, 6.49, 5.5], [-0.291, 6.49, 5.5], [-6.949, 6.49, 5.5], [-9.26, 5.944, 5.728], [4.056, 5.944, 5.728], [-2.602, 5.944, 5.728], [-4.398, 7.597, 6.179], [-11.056, 7.597, 6.179], [2.261, 7.597, 6.179], [-2.742, 9.343, 6.113], [-9.401, 9.343, 6.113], [-0.798, 2.681, 6.113], [-7.005, 8.749, 5.836], [-13.663, 8.749, 5.836], [-0.347, 8.749, 5.836], [-5.365, 10.369, 6.345], [-12.023, 10.369, 6.345], [-3.42, 3.707, 6.345], [-11.856, 5.281, 6.524], [1.461, 5.281, 6.524], [-5.198, 5.281, 6.524], [-9.638, 11.356, 7.447], [-1.035, 4.694, 7.447], [-7.693, 4.694, 7.447], [-8.654, 7.497, 7.76], [-0.052, 0.835, 7.76], [-1.996, 7.497, 7.76], [-4.476, 7.166, 8.471], [-11.134, 7.166, 8.471], [2.183, 7.166, 8.471], [-6.3, 8.762, 8.751], [-12.958, 8.762, 8.751], [-4.355, 2.1, 8.751], [-4.817, 10.656, 8.802], [-11.475, 10.656, 8.802], [-2.872, 3.994, 8.802], [-8.8, 9.603, 8.902], [-0.197, 2.941, 8.902], [-2.142, 9.603, 8.902], [-7.292, 11.518, 9.015], [1.311, 4.856, 9.015], [-5.347, 4.856, 9.015], [-13.798, 6.468, 9.291], [-0.482, 6.468, 9.291], [-7.14, 6.468, 9.291], [-9.677, 6.087, 10.049], [3.64, 6.087, 10.049], [-3.018, 6.087, 10.049], [-3.93, 8.838, 10.37], [-10.608, 8.82, 10.408], [-1.986, 2.18, 10.379], [-6.446, 8.44, 11.153], [-13.105, 8.438, 11.165], [0.203, 8.452, 11.156], [-8.233, 10.066, 11.396], [0.368, 3.408, 11.411], [-6.299, 3.416, 11.414], [-11.442, 5.317, 11.566], [1.872, 5.318, 11.567], [-4.781, 5.325, 11.574], [-8.785, 4.269, 11.614], [-10.75, 10.919, 11.622], [-2.141, 4.26, 11.637], [-13.952, 6.129, 11.682], [-0.637, 6.146, 11.705], [-7.274, 6.148, 11.702], [-2.438, 7.784, 12.0], [-9.098, 7.762, 12.01], [-0.49, 1.115, 12.022], [-4.912, 7.461, 12.698], [-11.634, 7.417, 12.777], [1.74, 7.464, 12.688], [-5.878, 10.22, 13.059], [-12.568, 10.204, 13.083], [-3.976, 3.569, 13.084], [-8.373, 9.693, 13.863], [0.266, 3.053, 13.922], [-6.402, 3.041, 13.932], [-8.138, 4.678, 14.099], [-10.134, 11.318, 14.112], [-1.512, 4.644, 14.104], [-6.468, 6.367, 14.397], [-13.324, 6.429, 14.354], [0.148, 6.333, 14.371], [-10.746, 5.577, 14.394], [2.497, 5.609, 14.337], [-4.117, 5.611, 14.434], [-2.538, 7.418, 14.352], [-9.231, 7.409, 14.399], [-0.633, 0.768, 14.404], [-4.311, 9.102, 14.71], [-10.966, 9.086, 14.709], [-2.418, 2.433, 14.73], [-6.698, 8.594, 15.218], [-13.276, 8.574, 15.248], [0.01, 8.526, 15.228], [-4.088, 8.858, 17.468], [0.142, 10.794, 17.178], [-7.456, 11.087, 16.698], [-3.698, 13.809, 17.196], [-11.508, 14.702, 17.321], [-7.202, 16.944, 17.249], [-15.683, 13.046, 17.3], [-5.228, 11.378, 18.786], [-1.024, 13.262, 18.779], [-8.52, 14.18, 17.833], [-9.388, 9.54, 18.889], [-12.55, 17.274, 18.827], [-13.134, 12.672, 18.966], [-1.378, 8.774, 18.996], [-2.433, 11.221, 21.121], [-2.947, 6.463, 21.121], [-6.12, 14.076, 21.121], [-6.634, 9.318, 21.121], [-9.807, 16.931, 21.121], [-10.321, 12.173, 21.121], [-14.008, 15.028, 21.121], [-4.005, 9.0, 22.733], [0.196, 10.904, 22.733], [-7.692, 11.856, 22.733], [-3.491, 13.759, 22.733], [-11.379, 14.711, 22.733], [-7.178, 16.614, 22.733], [-15.579, 12.807, 22.733], [-5.062, 11.538, 25.132], [-0.862, 13.442, 25.132], [-8.75, 14.394, 25.132], [-9.263, 9.635, 25.132], [-12.436, 17.249, 25.132], [-12.95, 12.49, 25.132], [-1.376, 8.683, 25.132], [-2.433, 11.221, 26.745], [-2.947, 6.463, 26.745], [-6.12, 14.076, 26.745], [-6.634, 9.318, 26.745], [-9.807, 16.931, 26.745], [-10.321, 12.173, 26.745], [-14.008, 15.028, 26.745]]}, "structure_relaxed_by_DFT": {"cell_angstrom": [[4.714, 6.662, 0.0], [-15.261, 6.662, 0.0], [0.0, 0.0, 32.245]], "elements": ["Pt", "Pt", "Pt", "Si", "Si", "Si", "Pt", "Pt", "Pt", "Si", "Si", "Si", "Si", "Si", "Si", "Pt", "Pt", "Pt", "Si", "Si", "Si", "Pt", "Pt", "Pt", "Pt", "Pt", "Pt", "Si", "Si", "Si", "Pt", "Pt", "Pt", "Si", "Si", "Si", "Si", "Si", "Si", "Pt", "Pt", "Pt", "Si", "Si", "Si", "Pt", "Pt", "Pt", "Pt", "Pt", "Pt", "Si", "Si", "Si", "Pt", "Pt", "Pt", "Si", "Si", "Si", "Si", "Si", "Si", "Pt", "Pt", "Pt", "Si", "Si", "Si", "Pt", "Pt", "Pt", "Pt", "Pt", "Pt", "Si", "Si", "Si", "Pt", "Pt", "Pt", "Si", "Si", "Si", "Si", "Si", "Si", "Pt", "Pt", "Pt", "Si", "Si", "Si", "Pt", "Pt", "Pt", "Bi", "Bi", "Bi", "Bi", "Bi", "Bi", "Bi", "Bi", "Bi", "Bi", "Bi", "Bi", "Bi", "Bi", "Bi", "Bi", "Bi", "Bi", "Bi", "Bi", "Bi", "Bi", "Bi", "Bi", "Bi", "Bi", "Bi", "Bi", "Bi", "Bi", "Bi", "Bi", "Bi", "Bi", "Bi", "Bi", "Bi", "Bi", "Bi", "Bi", "Bi", "Bi"], "positions_angstrom": [[-13.608, 6.49, 5.5], [-0.291, 6.49, 5.5], [-6.949, 6.49, 5.5], [-9.26, 5.944, 5.728], [4.056, 5.944, 5.728], [-2.602, 5.944, 5.728], [-4.398, 7.597, 6.179], [-11.056, 7.597, 6.179], [2.261, 7.597, 6.179], [-2.742, 9.343, 6.113], [-9.401, 9.343, 6.113], [-0.798, 2.681, 6.113], [-7.005, 8.749, 5.836], [-13.663, 8.749, 5.836], [-0.347, 8.749, 5.836], [-5.365, 10.369, 6.345], [-12.023, 10.369, 6.345], [-3.42, 3.707, 6.345], [-11.856, 5.281, 6.524], [1.461, 5.281, 6.524], [-5.198, 5.281, 6.524], [-9.638, 11.356, 7.447], [-1.035, 4.694, 7.447], [-7.693, 4.694, 7.447], [-8.654, 7.497, 7.76], [-0.052, 0.835, 7.76], [-1.996, 7.497, 7.76], [-4.476, 7.166, 8.471], [-11.134, 7.166, 8.471], [2.183, 7.166, 8.471], [-6.3, 8.762, 8.751], [-12.958, 8.762, 8.751], [-4.355, 2.1, 8.751], [-4.817, 10.656, 8.802], [-11.475, 10.656, 8.802], [-2.872, 3.994, 8.802], [-8.8, 9.603, 8.902], [-0.197, 2.941, 8.902], [-2.142, 9.603, 8.902], [-7.292, 11.518, 9.015], [1.311, 4.856, 9.015], [-5.347, 4.856, 9.015], [-13.798, 6.468, 9.291], [-0.482, 6.468, 9.291], [-7.14, 6.468, 9.291], [-9.677, 6.087, 10.049], [3.64, 6.087, 10.049], [-3.018, 6.087, 10.049], [-3.944, 8.845, 10.369], [-10.591, 8.831, 10.372], [-1.988, 2.184, 10.359], [-6.465, 8.468, 11.139], [-13.148, 8.473, 11.129], [0.178, 8.484, 11.14], [-8.258, 10.083, 11.398], [0.327, 3.43, 11.413], [-6.335, 3.434, 11.42], [-11.463, 5.333, 11.524], [1.847, 5.331, 11.527], [-4.809, 5.342, 11.552], [-8.804, 4.28, 11.612], [-10.764, 10.919, 11.606], [-2.152, 4.268, 11.61], [-13.992, 6.149, 11.666], [-0.667, 6.177, 11.697], [-7.31, 6.173, 11.689], [-2.482, 7.789, 11.957], [-9.128, 7.776, 11.971], [-0.531, 1.114, 11.983], [-4.996, 7.461, 12.723], [-11.677, 7.439, 12.681], [1.694, 7.451, 12.677], [-5.925, 10.239, 13.016], [-12.604, 10.196, 13.005], [-3.987, 3.536, 13.004], [-8.407, 9.685, 13.852], [0.211, 3.033, 13.899], [-6.447, 3.009, 13.914], [-8.192, 4.633, 14.049], [-10.187, 11.292, 14.072], [-1.568, 4.614, 14.054], [-6.503, 6.274, 14.389], [-13.305, 6.345, 14.333], [0.1, 6.29, 14.33], [-10.85, 5.586, 14.349], [2.47, 5.578, 14.322], [-4.113, 5.551, 14.41], [-2.571, 7.376, 14.263], [-9.288, 7.377, 14.317], [-0.674, 0.739, 14.324], [-4.349, 9.072, 14.679], [-11.015, 9.036, 14.609], [-2.473, 2.416, 14.712], [-6.73, 8.521, 15.1], [-13.322, 8.528, 15.143], [-0.053, 8.503, 15.167], [-4.076, 8.877, 17.401], [0.109, 10.868, 17.003], [-7.459, 11.029, 16.703], [-3.699, 13.831, 17.078], [-11.475, 14.686, 17.213], [-7.21, 17.018, 17.047], [-15.688, 13.074, 17.185], [-5.202, 11.386, 18.705], [-1.039, 13.284, 18.701], [-8.461, 14.153, 17.726], [-9.454, 9.585, 18.735], [-12.614, 17.238, 18.66], [-13.135, 12.667, 18.812], [-1.37, 8.78, 18.846], [-2.397, 11.242, 20.927], [-2.91, 6.484, 20.927], [-6.084, 14.097, 20.927], [-6.597, 9.339, 20.927], [-9.771, 16.952, 20.927], [-10.284, 12.194, 20.927], [-13.971, 15.049, 20.927], [-3.968, 9.022, 22.539], [0.232, 10.925, 22.539], [-7.655, 11.877, 22.539], [-3.455, 13.78, 22.539], [-11.342, 14.732, 22.539], [-7.142, 16.635, 22.539], [-15.542, 12.828, 22.539], [-5.026, 11.56, 24.938], [-0.826, 13.463, 24.938], [-8.713, 14.415, 24.938], [-9.226, 9.656, 24.938], [-12.4, 17.27, 24.938], [-12.913, 12.511, 24.938], [-1.339, 8.704, 24.938], [-2.397, 11.242, 26.551], [-2.91, 6.484, 26.551], [-6.084, 14.097, 26.551], [-6.597, 9.339, 26.551], [-9.771, 16.952, 26.551], [-10.284, 12.194, 26.551], [-13.971, 15.049, 26.551]]}, "work_of_adhesion_is_capped": "The calculated work to part is larger than the metal's own work of cohesion, so the work of adhesion is the latter. The work to part is the interface's, and a margin of under about 0.1 J/m² doesn't settle which would break first.", "notes_on_the_results": {"warnings": ["The ceramic's top, from which the height is taken, is at its highest Pt, and 0.24 Å above the bare face's. Of the atoms in its outer 1 Å, 3 of 9 Pt have risen by 0.18 to 0.24 Å, 1 of 9 Si has risen by 0.10 Å and 3 of 9 Si have sunk by 0.20 to 0.26 Å. The rest have kept their heights within 0.1 Å.", "To fit the cell, the film's area is enlarged by over 5%. The metal's surface energy is that strained film's. The comparison with measurements used unstrained ones, so it doesn't test this one.", "The work to part, the contact angle and any cap on the work of adhesion are the strained film's too. A thick film or a drop would shed the strain, and its values would need a less strained cell."]}, "run_times": ["search of a film's placings with PET-MAD (138 atoms): 157 s on 16 vCPUs (AMD EPYC).", "r²SCAN+rVV10 relaxation of a slab, 5 runs (42 to 138 atoms): 29 to 1,543 s each on 16 vCPUs (AMD EPYC, Intel Xeon).", "r²SCAN+rVV10 relaxation of a metal's crystal and slab, 4 runs (2 to 8 atoms): 14 to 58 s each on 16 vCPUs (AMD EPYC, Intel Xeon)."]}